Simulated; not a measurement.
{"formula": "Na4HgP2", "space_group": "R-3m", "property": "point defect", "of": {"defect": "interstitial H"}, "method": {"name": "DD-RSH-CAM supercell at one k-point, with the atoms held where r²SCAN+rVV10 left them after a search in PBEsol, and corrected for its size", "program": "VASP 6.6.1, with our DFT code for the band gap and the permittivities, our DFT code for the step to the valence-band top, and pydefect 0.10.1 for the correction", "known_error": "This sort of defect wasn't checked systematically, but donors' levels deeper than 0.1 eV were 0.4 eV from measured ones on average, and anion vacancies' 0.2 eV. Any check of this hybrid's levels against measurement, here or in the notes, used r²SCAN's step from the supercell's highest filled level to the valence-band top. None was repeated with the hybrid's own step, which is used here. That step is calculated in our DFT code, and is taken to be the same in VASP."}, "notes": ["Charges from +1 to −1 were calculated, in a supercell of 56 atoms whose images lie 9.9 Å apart. There, at one mean-value k-point, away from Γ, VASP relaxed ten defect structures with PBEsol, and then, with r²SCAN+rVV10, the best at each charge that the defect held. A relaxation stops, often at its first step in the second functional, once it is predicted to gain under 4 meV more in the first or 8 meV in the second, and that gain is counted. One that runs out of steps may have up to 50 meV left. The size correction (after Kumagai and Oba) uses a static permittivity of 6.9 to 11.9 by axis.", "Only its likeliest places were calculated, so a lower one may have been missed. Only the nearest neighbours are listed, so longer bonds may be left out.", "The remaining notes are on the crystal's structure and ground state.", "Without spin–orbit coupling, a narrow gap in r²SCAN+rVV10 of a compound of Sb, Te, Hg or Tl can be too wide as well as too narrow."], "caution": "Some of these results are doubtful; see the notes after them.", "values": {"host_band_gap_eV": 2.11, "stable_charges": [1, -1], "further_charges_may_be_stable": true, "transition_levels": [{"charges": "+1/-1", "above_valence_band_eV": 1.49, "below_conduction_band_eV": 0.62}]}, "structure": {"cell": {"a": 4.949, "c": 25.442}, "sites": [["Na", "6c", 0, 0, 0.2066], ["Na", "6c", 0, 0, 0.4019], ["Hg", "3a", 0, 0, 0], ["P", "6c", 0, 0, 0.0937]], "relaxed_in": "r²SCAN+rVV10", "starting_structure": "a measured one from the Crystallography Open Database"}, "ground_state": {"method": "r²SCAN+rVV10", "program": "our DFT code", "energy_above_hull_meV_per_atom": 0, "magnetic_order": "none"}, "notes_on_the_results": {"notes": ["VASP then ran DD-RSH-CAM on four of the defect's structures and on the perfect cell, with the atoms held. Those are the states that were stable in r²SCAN or might become so, and the hybrid hasn't tested any other charge. The valence-band top is the perfect cell's highest level, moved by DD-RSH-CAM's own step from its k-point to the true top, and the gap of 2.1 eV is DD-RSH-CAM's by our DFT code. These values leave out spin–orbit coupling, which narrows the ground state's gap by 0.06 eV. The step from the perfect cell's highest filled level to the valence-band top is 0.18 eV, by two DD-RSH-CAM runs in our DFT code on r²SCAN+rVV10's structures: the perfect supercell at its one k-point, and the crystal's own cell on a k-mesh. Having only one k-point shifts that level, usually downwards through the exact exchange, and counting the step from it cancels that error. DD-RSH-CAM's share of exact exchange falls from 100% at short range to 19% at long range, which is the inverse of the crystal's electronic permittivity, and is half way between at 0.5 Å.", "As the Fermi level rises through the gap, the defect's charge goes from +1 to −1. (+1/−1) lies 1.49 eV above the valence-band top and 0.62 eV below the conduction-band bottom. It takes more than one electron at once, but there the charge 0 lies 0.06 eV higher, so near that a negative U isn't shown.", "Counting from the valence-band top, the study from r²SCAN+rVV10's energies, in HSE06's gap of 1.6 eV, has (+1/0) at 0.86 eV; (0/−1) unsettled at 1.27 eV. That puts (+1/0) 0.73 eV below HSE06's conduction-band bottom. That study's energy at a charge of 0 isn't plain r²SCAN's, whose self-interaction tends to spread a carrier. The trapped electron's energy is taken from its orbital, as calculated in the same structure without that carrier. Not all of that study's levels are settled.", "At a charge of +1, it has 1 P at 1.44 Å. At a charge of −1, it has 2 Hg at 2.13 to 2.26 Å and 2 Na at 2.24 to 2.27 Å.", "With self-interaction taken out, the study in r²SCAN traps an electron 0.73 eV from the conduction-band bottom, at a charge of 0. Methods can differ by half an eV or more on such a carrier, even on one structure."]}, "run_times": {"this_property": ["Our DFT code, r²SCAN DFPT permittivity and Born charges with their ground state (7 atoms, 196 k-points, further k-points of its own for the field's response): 16 s on 16 vCPUs (AMD EPYC).", "Our DFT code, RPA@r²SCAN dielectric matrix at one q-point with its ground state (7 atoms, 4 k-points, 751 empty bands, 150 eV screening cutoff): 17 s on 16 vCPUs (Intel Xeon).", "Our DFT code, DD-RSH-CAM single point (7 atoms, 108 k-points): 37 s on 16 vCPUs (Intel Xeon).", "Our DFT code, DD-RSH-CAM's screened stand-in single point with band energies (7 atoms, 108 k-points, bands at 3 k-points): 26 s on 16 vCPUs (AMD EPYC).", "Our DFT code, r²SCAN single point, 2 runs (7 atoms): 5 s (50 k-points) and 8 s (256 k-points) on 4 vCPUs (AMD EPYC).", "Our DFT code, r²SCAN single point with band energies, 4 runs (7 atoms, 50 k-points): from 6 s (bands at 19 k-points) to 8 s (bands at 56 k-points) on 4 vCPUs (AMD EPYC), summing to 28 s.", "Our DFT code, HSE06 single point with band energies (7 atoms, 108 k-points, bands at 3 k-points): 36 s on 16 vCPUs (Intel Xeon).", "Our DFT code, r²SCAN single point with band energies (7 atoms, 108 k-points, bands at 4 k-points): 7 s on 4 vCPUs (Intel Xeon).", "Our DFT code, r²SCAN DFPT Γ-point phonons, permittivity and Born charges with their ground state (7 atoms, 108 k-points, further k-points of its own for the field's response): 50 s on 16 vCPUs (Intel Xeon).", "pydefect, finite-size charge corrections, 18 runs: 2 to 3 s each on 4 vCPUs, summing to 47 s.", "Our DFT code, DD-RSH-CAM single point of the perfect supercell for the step to the valence-band top (56 atoms, 1 k-point): 11 s on 16 vCPUs (Intel Xeon).", "Our DFT code, DD-RSH-CAM single point with band edges for the step to the valence-band top (7 atoms, 108 k-points): 21 s on 16 vCPUs (Intel Xeon).", "Its runs, timed or not, include those on the perfect crystal, and the semilocal search for the defect's structures."]}}